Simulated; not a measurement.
{"formula": "Bi2GeO5", "space_group": "Cmc2_1", "property": "point defect", "of": {"defect": "interstitial Bi"}, "method": {"name": "r²SCAN supercell at one k-point, searched from several starting structures in PBEsol, corrected for its size, and set against HSE06's band edges", "program": "VASP 6.6.1, with our DFT code for the band edges and the permittivity, and pydefect 0.10.1 for the correction", "known_error": "This sort of defect wasn't checked systematically, but donors' levels deeper than 0.1 eV were 0.4 eV from measured ones on average, and anion vacancies' 0.6 eV; formation energies were 0.5 eV off for Schottky and Frenkel pairs, nearly all in halides, and a like calculation of neutral oxygen vacancies was 0.8 eV off."}, "notes": ["Charges from +3 to −1 were calculated, in a supercell of 64 atoms whose images lie 9.9 Å apart. There, at one mean-value k-point, away from Γ, VASP relaxed 47 defect structures with PBEsol, and then, with r²SCAN, the best at each charge that the defect held. A relaxation stops, often at its first step in the second functional, once it is predicted to gain under 4 meV more in the first or 8 meV in the second, and that gain is counted. One that runs out of steps may have up to 50 meV left. The size correction (after Kumagai and Oba) uses a static permittivity of 21 to 41 by axis.", "The band edges are HSE06's, by our DFT code, 3.8 eV apart. Aligned by the mean electrostatic potential, HSE06's valence-band top lies 0.54 eV below r²SCAN's, and its conduction-band bottom 0.26 eV above r²SCAN's, whose gap is 2.97 eV with the supercell's settings. These values leave out spin–orbit coupling, which narrows the ground state's gap by 0.27 eV. Unless it is said below, a deep level stays put while those edges move, so its depth changes by that edge's shift.", "Each charge's spin was chosen in PBEsol, at a k-point that splits degenerate levels, so a higher one may be the true one. Only its likeliest places were calculated, so a lower one may have been missed. Only the nearest neighbours are listed, so longer bonds may be left out.", "The remaining notes are on the crystal's structure and ground state.", "With spin–orbit coupling a gap in r²SCAN is usually too narrow, so it needn't be nearer the real one than the gap without."], "caution": "Some of these results are doubtful; see the notes after them.", "structure": {"cell": {"a": 15.722, "b": 5.519, "c": 5.401}, "sites": [["Bi", "8b", 0.1684, 0.2193, 0], ["Ge", "4a", 0, 0.3138, 0.4578], ["O", "4a", 0, 0.4163, 0.7719], ["O", "8b", 0.0959, 0.1682, 0.4065], ["O", "8b", 0.2481, 0.0146, 0.7236]], "relaxed_in": "r²SCAN", "starting_structure": "a calculated one from the Materials Project"}, "values": {"stable_charges": null, "transition_levels": null, "formation_energy_with_fermi_level_at_valence_band_top_eV": null, "formation_energy_with_fermi_level_in_mid_gap_eV": null}, "ground_state": {"method": "r²SCAN", "program": "our DFT code", "energy_above_hull_meV_per_atom": 9, "magnetic_order": "none"}, "notes_on_the_results": {"notes": ["The defect's levels aren't settled, since at a charge of +1 and −1 the whole cell rearranged. Started from the same rearrangement, the perfect supercell gains nothing that matters in PBEsol, so the rearrangement is the defect's own, and reaches too far for this cell.", "The study goes on without counting those runs of the defect, so none of the numbers below is settled. As the Fermi level rises through the gap, the defect's charge goes from +3 to −1. (+3/−1) lies 2.81 eV above the valence-band top and 0.95 eV below the conduction-band bottom. It takes more than one electron at once (negative U), and there the charge +2 lies 0.03 eV higher with its electron self-trapped (and its self-interaction taken out), +1 lies 0.33 eV higher and 0 lies 0.28 eV higher.", "At a charge of +3, it has 4 O at 2.16 to 2.56 Å, and one Ge atom has moved 1.9 Å away from it. At a charge of −1, it has 3 O at 2.30 to 2.73 Å and 1 Ge at 2.70 Å, and 2 O atoms have moved 1.8 Å off their sites.", "Formation energy, not settled: 1.58 eV with the Fermi level in mid-gap (−4.06 eV at the valence-band top and 3.40 eV at the conduction-band bottom), under the conditions of growth that favour the defect most, with a chemical potential, counted from the element at 0 K, of 0.00 eV for Bi, in equilibrium with elemental Bi. Under the conditions that favour it least, it costs 1.62 eV more. Where the energy is below zero, the defect would form until it had moved the Fermi level. These energies put the crystal 9 meV per atom above its competing phases of other formulas, which is within the functional's error, so it is taken as level with them, which narrows the chemical potentials' range or fixes them.", "At a charge of −1 the defect can capture a hole from the valence-band top, which frees 2.53 eV. Its luminescence isn't settled, since its levels aren't, so these numbers are only for information. The atoms then rearrange, by 84.0 amu^½ Å in mass-weighted distance, and give 0.54 eV to phonons, so the emission peaks at 1.99 eV. Of that relaxation, 0.32 eV is the correction for the cell's size, mostly for the ions' polarisation beyond it. The motion and its forces are only those within the cell. An atom moves by 1.5 Å or more, so that distance is too long if a like site lies nearer. By the forces that set off that motion, the phonons' mean energy is 59 meV, and so the Huang–Rhys factor is 9.2. That makes the band 0.42 eV wide at half its height in the cold, and 0.47 eV at 300 K. The two states' parabolas cross 1.8 eV up, which is the classical barrier to capture without light. Any error in HSE06's gap passes into these energies. This capture is at the level (0/−1), 2.53 eV above the valence-band top and 1.23 eV below the conduction-band bottom. That isn't among the levels above, since the state at a charge of 0 misses being stable by 0.28 eV where it comes nearest. In that state, with one unpaired electron and 46% of the atoms' spin on one Bi, it has 3 O at 2.14 to 2.33 Å, and one Ge atom has moved 2.2 Å away from it.", "At a charge of +3, +2, +1 and −1 at least one starting structure didn't settle, or rearranged the whole cell, and is left out. The search stops at a charge of +3, though the defect has more electrons to lose. So a level may be missing, and the formation energy too high where the Fermi level is low.", "These further numbers aren't settled. States at a charge of +1 and −1 aren't counted, since the whole cell rearranged. If they are counted, then by r²SCAN's own states, at +3, +2, +1, 0 and −1, without the trapped one, (+3/−1) lies 1.10 eV below the conduction-band bottom, and the uncounted state at a charge of +1 misses being stable by 0.23 eV.", "The remaining notes are on the crystal's structure and ground state.", "Learned potentials relaxed some other structures of this formula and put them higher, and DFT didn't calculate them, so one may still be lower.", "Without spin–orbit coupling, a wide gap in r²SCAN of an oxide of Bi is typically within about 10% of the measured edge of absorption."]}, "run_times": {"this_property": ["Our DFT code, r²SCAN single point (16 atoms, 36 k-points): 23 s on 4 vCPUs (Intel Xeon).", "Our DFT code, HSE06 single point with band energies (16 atoms, 24 k-points, bands at 2 k-points): 41 s on 16 vCPUs (AMD EPYC).", "Our DFT code, r²SCAN single point with band energies (16 atoms, 100 k-points, bands at 4 k-points): 21 s on 4 vCPUs (AMD EPYC).", "Our DFT code, r²SCAN DFPT Γ-point phonons, permittivity and Born charges with their ground state (16 atoms, 36 k-points, further k-points of its own for the field's response): 37 s on 16 vCPUs (AMD EPYC).", "Our DFT code, r²SCAN DFPT Γ-point phonons with their ground state (16 atoms, 200 k-points): 93 s on 16 vCPUs (AMD EPYC).", "pydefect, finite-size charge corrections, 65 runs: 2 to 6 s each on 4 vCPUs (AMD EPYC), summing to 2.6 min.", "Its runs, timed or not, include those on the perfect crystal, and any on an element, but not those behind its hull of competing phases."]}}